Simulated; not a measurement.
{"formula": "CoUO4", "space_group": "Imma", "property": "altermagnetism and spin splitting", "method": {"name": "r²SCAN+U (U = 2.3 eV on Co and 1 eV on uranium)", "program": "dft", "known_error": "Its classing of a given order agreed with a second analysis for all 137 antiferromagnets in our tests, so it is as sure as the calculated order and structure."}, "notes": ["The values leave out spin–orbit coupling.", "The remaining notes are on the crystal's structure and ground state.", "In our tests on oxides, the gap in r²SCAN with a U missed measured ones by 0.5 eV on average, and was about as often too wide as too narrow.", "With spin–orbit coupling a gap in r²SCAN+U is usually too narrow, so it needn't be nearer the real one than the gap without.", "r²SCAN+U can choose the wrong magnetic order, or give one to a crystal that really has none."], "structure": {"cell": {"a": 6.504, "b": 6.984, "c": 6.519}, "sites": [["Co", "4a", 0, 0, 0], ["U", "4e", 0, 0.25, 0.4707], ["O", "8h", 0, 0.0216, 0.6953], ["O", "8i", 0.2006, 0.25, 0.028]], "relaxed_in": "r²SCAN+U (U = 2.3 eV on Co and 1 eV on uranium)", "starting_structure": "a measured one from the Crystallography Open Database"}, "values": {"is_altermagnet": false, "largest_spin_moment_within_a_sphere_μB": 2.57, "best_other_order_less_best_altermagnet_meV_per_magnetic_atom": -3.9}, "ground_state": {"method": "r²SCAN+U", "program": "dft", "energy_above_hull_meV_per_atom": 10, "magnetic_order": "antiferromagnetic"}, "notes_on_the_results": {"notes": ["In the calculated order, spins are opposed in all of the Co–Co pairs at 3.49 Å and in half at 4.60 Å. The real crystal's pattern can be another.", "It isn't an altermagnet, since a translation takes one spin's atoms to the other's, which makes the two spins' bands the same at every k-point. Of the orders that were searched, the best altermagnet lies 3.9 meV per Co higher. That compares the best order of each sort on the structure and k-points of the search's rougher runs, and so leaves out what each gains by relaxing."]}}